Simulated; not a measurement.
{"formula": "Cs2LaNdSe4", "space_group": "P2/m", "property": "orbital make-up of the electronic states", "method": {"name": "r²SCAN+rVV10, with Löwdin's projections of the states", "program": "our DFT code", "known_error": "In our tests on 61 crystals, our DFT code and VASP agreed within 0.05 eV on a centre and 1 point on a share nine times in ten, but another choice of orbitals often changes a share by 10 to 60% of itself, and typically moves a centre by 0.1 eV, or by 0.3 for an early metal's d and 0.7 for a metal's p."}, "notes": ["Our DFT code projects the states on free atoms' orbitals, made orthogonal by Löwdin's method, and our own script averages over energy, so counts and shares are approximate.", "A shell's centre is the mean energy of the middle 80% of its filled states, over all its element's atoms, and its marks are the means around their 10% and 90% points. Its count includes its share of the bonds, so a formally empty shell has one too.", "Energies are from the valence-band top, and states are counted down to −12 eV, or −17 for Cs 5p, La 5d, Nd 5d and Se 4p. A shell may have gaps between its marks, so its centre is a mean and needn't be a level. Weight in a distant band can pull a mark far out, and the centre too.", "The shares of the highest filled and the lowest empty state are means over any states that are degenerate with them. Those within 0.3 eV can differ, since a flatter band nearby can outweigh that state.", "The rest of the states lies in shells that aren't named, such as most elements' outer s, or in no orbital, as between the atoms. Most metals' empty p shells aren't projected on, so their neighbours' counts and shares take in part of that weight.", "The empty d shell of Cs isn't projected on, so the other atoms' shares take in part of that weight.", "The d shells of La and Nd are wide enough to take in part of the neighbours' states, so their weight in the filled states can be too high.", "The f shell of La is empty in the free atom, so its count is mixed in from other states, and its weight in the filled states depends much on the projection.", "These states are calculated without spin–orbit coupling, which would split Cs 5p and Se 4p.", "The remaining notes are on the crystal's structure and ground state.", "Nd is calculated as trivalent, with its 4f electrons held in the core, so their moment and levels are left out. Its PAW file is pslibrary's, regenerated with an added f projector that was set by agreement with VASP.", "The gap in r²SCAN+rVV10 is usually too narrow, but the 4f levels that are left out, above all Pr's and Tb's, can really lie inside a wide gap, and make the real one narrower still."], "values": {"filled_shells": {"Cs 5p": {"electrons_per_atom": 6.0, "centre_eV": -7.94, "lower_mark_eV": -8.3, "upper_mark_eV": -7.7}, "La 5d": {"electrons_per_atom": 1.7, "centre_eV": null, "lower_mark_eV": null, "upper_mark_eV": -0.8}, "La 4f": {"electrons_per_atom": 0.2, "centre_eV": -0.64, "lower_mark_eV": -3.2, "upper_mark_eV": -0.2}, "Nd 5d": {"electrons_per_atom": 1.8, "centre_eV": null, "lower_mark_eV": null, "upper_mark_eV": -0.9}, "Se 4p": {"electrons_per_atom": 4.9, "centre_eV": -1.13, "lower_mark_eV": -2.0, "upper_mark_eV": -0.3}}, "shares_within_0.3_eV_of_the_valence_band_top_percent": {"Se 4p": 92, "La 4f": 3, "La 5d": 1, "Nd 5d": 1, "the rest": 4}, "shares_within_0.3_eV_of_the_conduction_band_bottom_percent": {"Nd 5d": 37, "La 5d": 30, "Se 4p": 7, "La 4f": 1, "the rest": 25}, "shares_of_the_highest_filled_state_percent": {"Se 4p": 94, "La 4f": 4, "the rest": 2}, "shares_of_the_lowest_empty_state_percent": {"Nd 5d": 42, "La 5d": 27, "Se 4p": 5, "the rest": 26}}, "structure": {"cell": {"a": 7.625, "b": 4.402, "c": 8.711, "beta": 106.95}, "sites": [["Cs", "1a", 0, 0, 0], ["Cs", "1e", 0.5, 0.5, 0], ["La", "1f", 0, 0.5, 0.5], ["Nd", "1g", 0.5, 0, 0.5], ["Se", "2m", 0.235, 0, 0.6932], ["Se", "2n", 0.2729, 0.5, 0.3077]], "relaxed_in": "r²SCAN+rVV10", "starting_structure": "a calculated one from the Alexandria database"}, "ground_state": {"method": "r²SCAN+rVV10", "program": "our DFT code", "energy_above_hull_meV_per_atom": 2, "magnetic_order_without_4f_moments": "none"}, "notes_on_the_results": {"notes": ["Part of La 5d lies far down, among the s bands, which pull its lower mark down to −10.3 eV, and can pull its centre too, which comes out at −2.23 eV, so neither is given as a value.", "Part of Nd 5d lies far down, among the s bands, which pull its lower mark down to −9.6 eV, and can pull its centre too, which comes out at −2.10 eV, so neither is given as a value.", "The highest energy at which Cs 5p holds most of the states is −7.69 eV, and the next band begins 5.10 eV above that."]}, "run_times": {"this_property": ["Our DFT code, r²SCAN+rVV10 single point with density of states (8 atoms, 72 k-points, 728-point k-mesh for the density of states): 59 s on 16 vCPUs (Intel Xeon)."]}}